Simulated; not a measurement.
{"material": "amorphous SiO₂/largely crystalline HfO₂ with an oxide layer of 75% Ac and 25% Sr", "family": "dipole layers between amorphous silica and largely crystalline hafnia", "design": {"dopant": "Ac", "codopant": "Sr", "share": 25}, "added_cations_1e14_per_cm2": {"Ac": 5.44, "Sr": 1.81}, "method": "Learned potentials made this structure. NEP89 quenched the two films, and PET-MAD relaxed them, and then, with every mass set to 25 u, melted the middle of the stack at 5000 K, held it at 3200 K for 4.5 ps, cooled it to 1400 K in 9 ps and then to 100 K, and relaxed it. r²SCAN at 500 eV (PAW, Γ point, dipole correction) then relaxed it for up to 12 steps, towards 0.12 eV/Å. Atoms tagged 0 stayed where the potentials put them, and those tagged 2 moved as one body. The undoped stacks' and crystalline oxides' values were calculated beforehand in the DFT code, with the same PAW files. A threshold shift is the vacuum step of a blank, which is the same stack with a layer of HfO₂, less this stack's.", "check_against_measurements": "This method missed its check: for six elements, differences between mean shifts were 0.32 V off, where 0.25 was allowed and predicting no change gives 0.44. That supports a large change's direction, and not its size. The other quantities are unchecked. No measured shift was compared for Ac. Measured with Sr alone, in other stacks: the most negative of five caps of unknown dose (Kirsch et al., Applied Physics Letters, 2008), whose shifts were 0.25 to 0.6 V in size (Sivasubramani et al., VLSI Symposium 2007).", "limits": "There is no silicon channel, gate metal or fixed charge, and the layer was put at the interface by hand. The potentials have no explicit long-range electrostatics. PET-MAD's energies favour large dipoles more than r²SCAN's do, so it probably exaggerates differences between layers. The slab's free faces can set its gap. The melt's height is fixed by an assumed volume for each oxide, which the added thickness mostly repeats.", "note": "This is one small glass. Its step scatters from glass to glass by 0.6 to 1.2 V, depending on the layer, so only the mean of many is a prediction. A state's shares are as the DFT code divides it among the atoms, and another division would give other shares.", "zero_of_the_shifts": "The blank only adds HfO₂ to HfO₂, which should shift nothing, yet its vacuum step lies 0.26 ± 0.05 V from that of the stack with no layer, for an unknown cause. So the zero of these shifts is unsure by about that much, and those from the blank were mostly more negative than the measured ones.", "threshold_shift_of_all_cells_V": {"mean": -0.721, "standard_error": 0.079, "cells": 128, "mean_from_the_stack_with_no_layer": -0.456}, "r2SCAN": {"vacuum_step_hafnia_less_silica_eV": -0.781, "slab_gap_eV": 4.197, "highest_filled_state_shares": {"O": 0.93, "Si": 0.0, "Hf": 0.05, "Ac": 0.01, "Sr": 0.01}, "lowest_empty_state_shares": {"O": 0.39, "Si": 0.0, "Hf": 0.61, "Ac": 0.0, "Sr": 0.0}, "threshold_shift_V": -1.115, "largest_force_left_eV_per_angstrom": 0.112, "dopants": {"Ac": {"effective_coordination_number": 5.93, "oxygen_bond_angstrom": 2.55, "share_of_its_oxygens_on_Si": 0.68, "share_of_its_oxygens_on_Hf": 0.32}, "Sr": {"effective_coordination_number": 5.36, "oxygen_bond_angstrom": 2.556, "share_of_its_oxygens_on_Si": 0.58, "share_of_its_oxygens_on_Hf": 0.42}}, "Si_O_Si_bridges": 41, "oxygens_on_one_Si": 14, "O_O_bonds": 0}, "structure_from_the_learned_potentials": {"cell_angstrom": [10.5, 10.5, 30.0], "elements": "O O O O Si Si O Si Si Si Si O O Si O O O O Si O O O Si O O O Si Si O Si Si Si Si O O O O Si O O O Si O Si O O O O Si O O O O O O Si Si O Si O O O O O Si O O O O Si O O Hf O O O O O O O O O O O O O O Hf O Hf O Hf O O Hf O O O O O Hf Hf O Hf O O O O O Hf O Hf Hf Hf O Hf O Hf O Hf O O O O O O Hf Hf Hf O Hf O O O Hf Hf Hf O O O O Hf Hf O Ac Sr O O Sr O Ac O O O O Ac O Ac Ac O O O Ac", "tags": "1110011010111111010010010010010001010111011110111000001101001110101001011121111211222112221122121211212122222221122212121212111222121121211211121111111111111111111", "positions_angstrom": [[2.541, 0.335, 13.4], [0.15, 3.213, 13.413], [1.517, 4.435, 11.37], [1.158, 9.436, 7.417], [10.282, 9.322, 8.223], [6.707, 5.59, 12.361], [0.692, 9.495, 14.72], [3.871, 9.848, 6.731], [9.698, 1.906, 13.483], [7.702, 5.45, 6.682], [4.252, 0.038, 9.55], [4.109, 6.879, 10.964], [1.007, 6.828, 10.363], [9.383, 6.679, 13.222], [4.63, 10.035, 14.71], [8.331, 2.318, 12.68], [6.388, 6.367, 6.483], [1.297, 8.92, 12.108], [8.786, 3.986, 9.075], [4.925, 8.612, 6.561], [10.214, 4.61, 9.501], [4.45, 1.598, 9.052], [5.206, 7.167, 7.244], [6.135, 1.624, 11.362], [5.641, 7.363, 8.809], [8.546, 9.056, 5.643], [5.291, 6.511, 14.833], [4.771, 2.083, 7.539], [7.656, 3.997, 5.948], [1.121, 5.254, 9.987], [1.164, 9.407, 5.805], [3.706, 4.853, 8.139], [9.131, 0.048, 6.046], [4.791, 4.884, 9.38], [3.899, 6.18, 7.203], [8.006, 3.387, 10.347], [9.299, 10.493, 7.675], [7.719, 2.08, 11.214], [6.157, 7.541, 15.722], [5.911, 6.675, 13.293], [9.624, 7.906, 7.762], [0.307, 8.153, 11.016], [3.828, 7.219, 14.706], [6.606, 10.478, 11.047], [5.795, 9.966, 9.742], [0.422, 7.996, 5.397], [3.597, 0.082, 10.985], [6.663, 6.132, 10.842], [5.277, 6.364, 10.028], [3.931, 3.467, 7.307], [6.352, 2.299, 7.407], [4.395, 0.877, 6.496], [0.125, 0.099, 5.339], [2.744, 9.601, 5.546], [8.246, 5.53, 12.892], [1.074, 10.075, 13.3], [9.46, 7.758, 6.127], [9.027, 7.508, 14.527], [7.792, 2.586, 6.753], [8.871, 6.288, 5.906], [5.975, 4.169, 12.493], [6.432, 9.582, 12.338], [9.537, 7.646, 11.892], [8.246, 1.367, 5.764], [3.682, 0.841, 14.544], [8.867, 2.793, 7.964], [9.133, 1.516, 14.921], [2.251, 5.004, 8.838], [7.91, 5.144, 8.288], [1.112, 4.465, 13.004], [3.472, 9.816, 8.319], [10.478, 9.214, 9.835], [1.795, 2.594, 19.35], [0.748, 7.549, 19.369], [1.479, 9.549, 24.658], [5.987, 7.633, 18.803], [0.795, 4.702, 19.674], [8.447, 4.35, 18.924], [5.826, 6.116, 20.89], [6.721, 6.051, 24.661], [3.219, 9.518, 21.025], [3.258, 4.186, 18.895], [1.793, 7.799, 22.841], [9.536, 9.554, 24.608], [9.533, 6.058, 24.615], [0.354, 9.605, 20.821], [0.511, 0.747, 18.981], [5.574, 0.801, 24.229], [4.324, 4.308, 22.648], [8.166, 6.054, 23.139], [5.66, 9.767, 20.1], [4.718, 7.898, 20.493], [4.323, 0.801, 22.643], [7.049, 4.303, 22.845], [7.158, 6.069, 19.391], [7.048, 0.802, 22.845], [3.265, 6.014, 20.883], [4.279, 6.061, 24.606], [8.649, 6.049, 20.972], [8.124, 0.878, 18.999], [5.577, 4.303, 24.233], [4.439, 0.799, 20.56], [7.047, 7.803, 22.847], [4.577, 4.309, 20.464], [1.796, 0.801, 22.841], [9.576, 0.803, 22.655], [9.535, 2.552, 24.61], [6.722, 9.553, 24.661], [1.794, 4.305, 22.835], [2.911, 9.55, 23.125], [4.28, 9.554, 24.598], [9.579, 0.801, 20.499], [1.812, 9.546, 19.405], [0.331, 0.801, 24.236], [9.575, 4.305, 22.656], [5.573, 7.802, 24.233], [3.05, 0.819, 19.109], [0.332, 4.302, 24.236], [8.521, 7.645, 18.904], [0.329, 7.8, 24.239], [6.17, 9.887, 17.129], [1.478, 6.048, 24.659], [8.349, 9.503, 20.885], [1.478, 2.555, 24.652], [2.108, 6.058, 17.102], [3.2, 2.639, 21.01], [7.108, 2.748, 18.78], [2.914, 6.052, 23.128], [8.164, 9.553, 23.137], [4.281, 2.553, 24.597], [9.622, 4.142, 20.582], [6.722, 2.552, 24.657], [6.627, 2.483, 16.984], [3.313, 7.908, 19.049], [8.166, 2.552, 23.135], [9.66, 7.944, 20.571], [2.913, 2.554, 23.123], [5.608, 2.384, 20.141], [8.339, 2.556, 20.989], [9.576, 7.8, 22.655], [0.33, 2.471, 20.742], [2.14, 6.064, 19.079], [7.388, 9.451, 18.575], [4.323, 7.801, 22.645], [7.461, 9.479, 15.075], [0.042, 7.652, 16.6], [8.116, 0.574, 10.679], [10.483, 0.674, 12.767], [6.774, 3.135, 14.783], [5.264, 4.998, 15.348], [4.109, 8.677, 16.796], [8.829, 9.495, 16.994], [2.519, 4.22, 13.711], [4.551, 2.065, 13.917], [2.882, 1.342, 15.828], [4.037, 3.001, 11.828], [1.704, 9.33, 17.406], [3.111, 4.001, 16.216], [0.452, 0.777, 16.56], [0.302, 5.832, 13.354], [1.328, 2.887, 17.446], [5.911, 4.556, 18.882], [4.084, 8.61, 12.572]]}, "structure_after_r2SCAN": {"cell_angstrom": [10.5, 10.5, 30.0], "elements": "O O O O Si Si O Si Si Si Si O O Si O O O O Si O O O Si O O O Si Si O Si Si Si Si O O O O Si O O O Si O Si O O O O Si O O O O O O Si Si O Si O O O O O Si O O O O Si O O Hf O O O O O O O O O O O O O O Hf O Hf O Hf O O Hf O O O O O Hf Hf O Hf O O O O O Hf O Hf Hf Hf O Hf O Hf O Hf O O O O O O Hf Hf Hf O Hf O O O Hf Hf Hf O O O O Hf Hf O Ac Sr O O Sr O Ac O O O O Ac O Ac Ac O O O Ac", "tags": "1110011010111111010010010010010001010111011110111000001101001110101001011121111211222112221122121211212122222221122212121212111222121121211211121111111111111111111", "positions_angstrom": [[2.569, 0.341, 13.379], [0.152, 3.203, 13.357], [1.54, 4.386, 11.333], [1.158, 9.436, 7.417], [10.282, 9.322, 8.223], [6.778, 5.52, 12.328], [0.695, 9.491, 14.679], [3.871, 9.848, 6.731], [9.73, 1.878, 13.436], [7.702, 5.45, 6.682], [4.269, 0.033, 9.548], [4.147, 6.833, 10.968], [1.013, 6.815, 10.349], [9.454, 6.615, 13.191], [4.6, 9.966, 14.726], [8.364, 2.266, 12.636], [6.388, 6.367, 6.483], [1.342, 8.911, 12.085], [8.786, 3.986, 9.075], [4.925, 8.612, 6.561], [10.216, 4.601, 9.49], [4.45, 1.598, 9.052], [5.206, 7.167, 7.244], [6.153, 1.566, 11.354], [5.641, 7.363, 8.809], [8.546, 9.056, 5.643], [5.397, 6.42, 14.823], [4.771, 2.083, 7.539], [7.656, 3.997, 5.948], [1.126, 5.241, 9.986], [1.164, 9.407, 5.805], [3.706, 4.853, 8.139], [9.131, 0.048, 6.046], [4.82, 4.874, 9.343], [3.899, 6.18, 7.203], [8.003, 3.361, 10.326], [9.299, 10.493, 7.675], [7.722, 2.046, 11.185], [6.26, 7.414, 15.76], [6.029, 6.616, 13.29], [9.624, 7.906, 7.762], [0.333, 8.144, 11.015], [3.926, 7.114, 14.712], [6.635, 10.433, 11.014], [5.807, 9.96, 9.701], [0.422, 7.996, 5.397], [3.628, 0.088, 10.986], [6.704, 6.08, 10.811], [5.31, 6.333, 10.022], [3.931, 3.467, 7.307], [6.352, 2.299, 7.407], [4.395, 0.877, 6.496], [0.125, 0.099, 5.339], [2.744, 9.601, 5.546], [8.341, 5.468, 12.805], [1.108, 10.077, 13.269], [9.46, 7.758, 6.127], [9.117, 7.376, 14.542], [7.792, 2.586, 6.753], [8.871, 6.288, 5.906], [6.061, 4.095, 12.463], [6.47, 9.523, 12.296], [9.57, 7.646, 11.9], [8.246, 1.367, 5.764], [3.694, 0.8, 14.564], [8.867, 2.793, 7.964], [9.181, 1.49, 14.882], [2.251, 5.004, 8.838], [7.91, 5.144, 8.288], [1.157, 4.418, 12.967], [3.472, 9.816, 8.319], [10.49, 9.204, 9.829], [1.896, 2.592, 19.383], [0.861, 7.532, 19.45], [1.612, 9.549, 24.699], [6.082, 7.624, 18.844], [0.913, 4.696, 19.733], [8.565, 4.338, 18.965], [5.946, 6.125, 20.947], [6.855, 6.05, 24.701], [3.326, 9.517, 21.072], [3.373, 4.182, 18.929], [1.927, 7.798, 22.882], [9.67, 9.554, 24.649], [9.666, 6.058, 24.656], [0.456, 9.604, 20.856], [0.618, 0.744, 19.035], [5.707, 0.801, 24.27], [4.457, 4.308, 22.689], [8.299, 6.054, 23.18], [5.763, 9.772, 20.126], [4.827, 7.905, 20.521], [4.457, 0.801, 22.684], [7.182, 4.303, 22.886], [7.257, 6.072, 19.442], [7.181, 0.802, 22.885], [3.383, 6.009, 20.927], [4.413, 6.061, 24.647], [8.757, 6.046, 21.022], [8.233, 0.87, 19.017], [5.711, 4.302, 24.273], [4.544, 0.793, 20.59], [7.181, 7.803, 22.888], [4.68, 4.298, 20.497], [1.93, 0.801, 22.882], [9.709, 0.802, 22.695], [9.669, 2.552, 24.65], [6.856, 9.553, 24.702], [1.927, 4.305, 22.876], [3.045, 9.55, 23.166], [4.414, 9.553, 24.639], [9.68, 0.797, 20.53], [1.912, 9.545, 19.434], [0.464, 0.8, 24.276], [9.708, 4.305, 22.696], [5.706, 7.802, 24.274], [3.16, 0.815, 19.15], [0.465, 4.301, 24.277], [8.621, 7.648, 18.958], [0.462, 7.799, 24.28], [6.28, 9.829, 17.107], [1.611, 6.047, 24.7], [8.465, 9.512, 20.958], [1.612, 2.554, 24.693], [2.24, 6.088, 17.151], [3.31, 2.641, 21.059], [7.212, 2.751, 18.814], [3.047, 6.052, 23.168], [8.297, 9.552, 23.178], [4.414, 2.553, 24.638], [9.735, 4.143, 20.616], [6.855, 2.552, 24.697], [6.721, 2.508, 17.032], [3.414, 7.907, 19.101], [8.299, 2.552, 23.176], [9.76, 7.946, 20.609], [3.046, 2.554, 23.164], [5.707, 2.371, 20.168], [8.449, 2.555, 21.035], [9.709, 7.799, 22.696], [0.429, 2.469, 20.78], [2.249, 6.06, 19.118], [7.501, 9.446, 18.546], [4.456, 7.801, 22.686], [7.562, 9.338, 15.041], [0.195, 7.648, 16.542], [8.132, 0.552, 10.624], [10.525, 0.663, 12.696], [6.82, 3.014, 14.764], [5.375, 4.895, 15.305], [4.2, 8.573, 16.814], [8.941, 9.445, 17.007], [2.55, 4.138, 13.684], [4.609, 2.002, 13.96], [2.868, 1.343, 15.815], [4.044, 2.913, 11.858], [1.774, 9.319, 17.444], [3.214, 3.964, 16.216], [0.471, 0.775, 16.604], [0.397, 5.814, 13.302], [1.392, 2.902, 17.507], [6.028, 4.554, 18.957], [4.102, 8.552, 12.597]]}, "run_times": ["melt and quench of 2 cells with the learned potential PET-MAD, 64 runs (163 atoms): 2,123 to 6,211 s each on 4 vCPUs (AMD EPYC, Intel Xeon).", "r²SCAN relaxation, 128 runs (163 atoms): 343 to 2,501 s each on 16 vCPUs (AMD EPYC, Intel Xeon).", "HSE06 single point, 4 runs (163 atoms): 776 to 2,224 s each on 16 vCPUs (AMD EPYC, Intel Xeon)."]}